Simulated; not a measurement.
{"series": "A free film of polar orthorhombic (Pca2₁) Hf0.5Zr0.5O2 with (111) faces, 5 layers of cations thick, at its crystal's own lattice, with n × (OH⁻ added on the polarisation's positive face and H⁺ added on its negative one) in the cell", "what_changes": "the number n", "about": "These values are gathered from the members' own records, and the series may have further members that aren't given here. A pair of members is compared in the methods that have both. The methods disagree on it if two put it in opposite orders, each by more than any stated margin, and it's otherwise too close to tell if one is within that margin. Signs are counted likewise. A percentage is null where the mean size is within the margin. Agreement between methods doesn't show that they're right.", "quantities": [{"quantity": "the film's energy over the compound's usual crystal, against free H2O at 0 K, in meV per cation", "methods_and_checks": ["Single points, in VASP unless another code is named, on r²SCAN+rVV10 structures that the learned potential PET-MAD searched, at 0 K with static nuclei. One-shot HSE06 is HSE06's energy and levels on r²SCAN+rVV10's orbitals, without self-consistency. It hasn't been checked against measurements. A search with twice the effort, from another seed, found a lower form, by over 0.02 J/m², in 3 of 34 films with an ending or moved ions that keep their phase. The largest gain was 0.09 J/m², or 8% of their mean surface energy. The records give the forms so found, but a film with no such start may have missed as much."], "members": [{"member": "n = 1", "r²SCAN+rVV10": 385.6, "r²SCAN": 341.3, "PBEsol": 328.8, "LDA": 364.6, "one-shot HSE06": 334.5}, {"member": "n = 2", "note": "It has left its phase, as it was cut.", "r²SCAN+rVV10": 303.7, "r²SCAN": 274.9, "PBEsol": 261.6, "LDA": 271.8, "one-shot HSE06": 286.7}], "agreement": {"margin": 3.0, "all methods": {"on_each_member's_sign": {"agree": 2, "disagree": 0}, "on_each_pair's_order": {"agree": 1, "disagree": 0}}, "r²SCAN against r²SCAN+rVV10": {"on_each_member's_sign": {"agree": 2, "disagree": 0}, "on_each_pair's_order": {"agree": 1, "disagree": 0}, "mean_difference": -36.6, "mean_absolute_difference_as_percent_of_the_mean_size": 10.6, "mean_absolute_difference_in_changes_between_members_as_percent_of_their_mean_size": 18.9}, "PBEsol against r²SCAN+rVV10": {"on_each_member's_sign": {"agree": 2, "disagree": 0}, "on_each_pair's_order": {"agree": 1, "disagree": 0}, "mean_difference": -49.4, "mean_absolute_difference_as_percent_of_the_mean_size": 14.3, "mean_absolute_difference_in_changes_between_members_as_percent_of_their_mean_size": 17.9}, "LDA against r²SCAN+rVV10": {"on_each_member's_sign": {"agree": 2, "disagree": 0}, "on_each_pair's_order": {"agree": 1, "disagree": 0}, "mean_difference": -26.4, "mean_absolute_difference_as_percent_of_the_mean_size": 7.7, "mean_absolute_difference_in_changes_between_members_as_percent_of_their_mean_size": 13.3}, "one-shot HSE06 against r²SCAN+rVV10": {"on_each_member's_sign": {"agree": 2, "disagree": 0}, "on_each_pair's_order": {"agree": 1, "disagree": 0}, "mean_difference": -34.1, "mean_absolute_difference_as_percent_of_the_mean_size": 9.9, "mean_absolute_difference_in_changes_between_members_as_percent_of_their_mean_size": 41.6}}}, {"quantity": "the film's gap, in eV", "methods_and_checks": ["Single points, in VASP unless another code is named, on r²SCAN+rVV10 structures that the learned potential PET-MAD searched, at 0 K with static nuclei. One-shot HSE06 is HSE06's energy and levels on r²SCAN+rVV10's orbitals, without self-consistency. The crystals' ionisation energies in HSE06, one-shot or self-consistent, against 9 from photoemission on oxides and GaN: 7% off on average (our mark is 10%), and 3 are too large in size; the changes between them are 71% off (mark 50%), and 24 of 27 go the right way. This missed our marks. A search with twice the effort, from another seed, found a lower form, by over 0.02 J/m², in 3 of 34 films with an ending or moved ions that keep their phase. The largest gain was 0.09 J/m², or 8% of their mean surface energy. The records give the forms so found, but a film with no such start may have missed as much. With hydrogen on the faces, the levels depend on which of several nearly tied arrangements is lowest. In 33 of our first 94 watered films with several forms, those within 0.1 eV of each other differed by over 0.5 eV in the vacuum's step, and by up to 1.9 eV, or 30% of an ionisation energy. One-shot gaps are wider than self-consistent ones by 10% in TiO2, 32% in CeO2, and within 5% of them in our other compounds that had both."], "members": [{"member": "n = 1", "r²SCAN+rVV10": 4.14, "one-shot HSE06": 5.38}, {"member": "n = 2", "note": "It has left its phase, as it was cut.", "r²SCAN+rVV10": 4.32, "one-shot HSE06": 5.49}], "agreement": {"margin": 0.05, "one-shot HSE06 against r²SCAN+rVV10": {"on_each_member's_sign": {"agree": 2, "disagree": 0}, "on_each_pair's_order": {"agree": 1, "disagree": 0}, "mean_difference": 1.21, "mean_absolute_difference_as_percent_of_the_mean_size": 28.5, "mean_absolute_difference_in_changes_between_members_as_percent_of_their_mean_size": 38.9}}}, {"quantity": "the energy of the change from the bare film, against free H2O at 0 K, in eV for each pair of charges", "methods_and_checks": ["Single points, in VASP unless another code is named, on r²SCAN+rVV10 structures that the learned potential PET-MAD searched, at 0 K with static nuclei. One-shot HSE06 is HSE06's energy and levels on r²SCAN+rVV10's orbitals, without self-consistency. It hasn't been checked against measurements. A search with twice the effort, from another seed, found a lower form, by over 0.02 J/m², in 3 of 34 films with an ending or moved ions that keep their phase. The largest gain was 0.09 J/m², or 8% of their mean surface energy. The records give the forms so found, but a film with no such start may have missed as much."], "members": [{"member": "n = 1", "r²SCAN+rVV10": -2.481, "r²SCAN": -2.275, "PBEsol": -2.18, "LDA": -2.585, "one-shot HSE06": -1.971}, {"member": "n = 2", "note": "It has left its phase, as it was cut.", "r²SCAN+rVV10": -2.06, "r²SCAN": -1.802, "PBEsol": -1.761, "LDA": -2.22, "one-shot HSE06": -1.463}], "agreement": {"margin": 0.03, "all methods": {"on_each_member's_sign": {"agree": 2, "disagree": 0}, "on_each_pair's_order": {"agree": 1, "disagree": 0}}, "r²SCAN against r²SCAN+rVV10": {"on_each_member's_sign": {"agree": 2, "disagree": 0}, "on_each_pair's_order": {"agree": 1, "disagree": 0}, "mean_difference": 0.232, "mean_absolute_difference_as_percent_of_the_mean_size": 10.2, "mean_absolute_difference_in_changes_between_members_as_percent_of_their_mean_size": 12.4}, "PBEsol against r²SCAN+rVV10": {"on_each_member's_sign": {"agree": 2, "disagree": 0}, "on_each_pair's_order": {"agree": 1, "disagree": 0}, "mean_difference": 0.3, "mean_absolute_difference_as_percent_of_the_mean_size": 13.2, "mean_absolute_difference_in_changes_between_members_as_percent_of_their_mean_size": 0.5}, "LDA against r²SCAN+rVV10": {"on_each_member's_sign": {"agree": 2, "disagree": 0}, "on_each_pair's_order": {"agree": 1, "disagree": 0}, "mean_difference": -0.132, "mean_absolute_difference_as_percent_of_the_mean_size": 5.8, "mean_absolute_difference_in_changes_between_members_as_percent_of_their_mean_size": 13.3}, "one-shot HSE06 against r²SCAN+rVV10": {"on_each_member's_sign": {"agree": 2, "disagree": 0}, "on_each_pair's_order": {"agree": 1, "disagree": 0}, "mean_difference": 0.553, "mean_absolute_difference_as_percent_of_the_mean_size": 24.4, "mean_absolute_difference_in_changes_between_members_as_percent_of_their_mean_size": 20.7}}}, {"quantity": "the vacuum's level beside the polarisation's negative face, over that beside its positive one, in eV", "methods_and_checks": ["Single points, in VASP unless another code is named, on r²SCAN+rVV10 structures that the learned potential PET-MAD searched, at 0 K with static nuclei. One-shot HSE06 is HSE06's energy and levels on r²SCAN+rVV10's orbitals, without self-consistency. It hasn't been checked against measurements. A search with twice the effort, from another seed, found a lower form, by over 0.02 J/m², in 3 of 34 films with an ending or moved ions that keep their phase. The largest gain was 0.09 J/m², or 8% of their mean surface energy. The records give the forms so found, but a film with no such start may have missed as much. With hydrogen on the faces, the levels depend on which of several nearly tied arrangements is lowest. In 33 of our first 94 watered films with several forms, those within 0.1 eV of each other differed by over 0.5 eV in the vacuum's step, and by up to 1.9 eV, or 30% of an ionisation energy."], "members": [{"member": "n = 1", "r²SCAN+rVV10": -0.54, "r²SCAN": -0.54, "PBEsol": -0.5, "LDA": -0.5}, {"member": "n = 2", "note": "It has left its phase, as it was cut.", "r²SCAN+rVV10": 0.04, "r²SCAN": 0.04, "PBEsol": 0.04, "LDA": 0.04}], "agreement": {"margin": 0.05, "all methods": {"on_each_member's_sign": {"agree": 1, "disagree": 0, "too_close_to_tell": 1}, "on_each_pair's_order": {"agree": 1, "disagree": 0}}, "r²SCAN against r²SCAN+rVV10": {"on_each_member's_sign": {"agree": 1, "disagree": 0, "too_close_to_tell": 1}, "on_each_pair's_order": {"agree": 1, "disagree": 0}, "mean_difference": 0.0, "mean_absolute_difference_as_percent_of_the_mean_size": 0.0, "mean_absolute_difference_in_changes_between_members_as_percent_of_their_mean_size": 0.0}, "PBEsol against r²SCAN+rVV10": {"on_each_member's_sign": {"agree": 1, "disagree": 0, "too_close_to_tell": 1}, "on_each_pair's_order": {"agree": 1, "disagree": 0}, "mean_difference": 0.02, "mean_absolute_difference_as_percent_of_the_mean_size": 6.9, "mean_absolute_difference_in_changes_between_members_as_percent_of_their_mean_size": 6.9}, "LDA against r²SCAN+rVV10": {"on_each_member's_sign": {"agree": 1, "disagree": 0, "too_close_to_tell": 1}, "on_each_pair's_order": {"agree": 1, "disagree": 0}, "mean_difference": 0.02, "mean_absolute_difference_as_percent_of_the_mean_size": 6.9, "mean_absolute_difference_in_changes_between_members_as_percent_of_their_mean_size": 6.9}}}]}